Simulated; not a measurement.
{"formula": "Hf2PdZn3", "space_group": "Fmmm", "property": "electric field gradients and quadrupole couplings", "method": {"name": "r²SCAN", "program": "our DFT code", "known_error": "In our tests on 74 crystals, 83 quadrupole couplings of various elements lay typically 10% from the measured ones, and within 25% four times in five, though small ones can be far off."}, "notes": ["The gradients are for atoms at rest. Vzz is the tensor's principal value of largest size. A coupling is the size of eQVzz/h, for the isotope's tabulated quadrupole moment Q (Stone, IAEA, INDC(NDS)-0833, 2021). A site's number counts its element's sites in the structure's order.", "Spin–orbit coupling is left out, which can move the gradients at and beside Hf. In our tests it moved some heavy elements' by next to nothing, and Bi's in Bi₂Se₃ by over half.", "The gradient at Pd is what is left of large parts that cancel. In our repeats of gradients over 0.3 × 10²¹ V/m² that passed our other checks, our DFT code's and VASP's sizes differed by over a quarter at 3 of 36 sites of Pd and 12 of 55 of Pt."], "caution": "Some of these results are doubtful; see the notes after them.", "values": {"sites": {"Hf1": {"Vzz_1e21_V_per_m2": -11.6, "asymmetry": 0.87, "isotope": "177Hf", "quadrupole_coupling_size_MHz": 949, "highest_NQR_line_MHz": 187}, "Hf2": {"Vzz_1e21_V_per_m2": -19.6, "asymmetry": 0.3, "isotope": "177Hf", "quadrupole_coupling_size_MHz": 1596, "highest_NQR_line_MHz": 339}, "Pd": {"Vzz_1e21_V_per_m2": 12.0, "asymmetry": 0.04, "isotope": "105Pd", "quadrupole_coupling_size_MHz": 191, "highest_NQR_line_MHz": 57.3}, "Zn1": {"Vzz_1e21_V_per_m2": 7.56, "asymmetry": 0.29, "Vzz_axis": "along a", "isotope": "67Zn", "quadrupole_coupling_size_MHz": 22.3, "highest_NQR_line_MHz": 6.58}, "Zn2": {"Vzz_1e21_V_per_m2": 6.62, "asymmetry": 0.33, "Vzz_axis": "along a", "isotope": "67Zn", "quadrupole_coupling_size_MHz": 19.5, "highest_NQR_line_MHz": 5.74}}}, "structure": {"cell": {"a": 6.004, "b": 8.737, "c": 15.154}, "sites": [["Hf", "8f", 0.25, 0.25, 0.25], ["Hf", "8g", 0.2457, 0, 0], ["Pd", "8i", 0, 0, 0.1672], ["Zn", "8i", 0, 0, 0.3361], ["Zn", "16m", 0, 0.2472, 0.4181]], "relaxed_in": "r²SCAN", "starting_structure": "a calculated one from the Alexandria database"}, "ground_state": {"method": "r²SCAN", "program": "our DFT code", "energy_above_hull_meV_per_atom": 54, "magnetic_order": "none"}, "notes_on_the_results": {"notes": ["At Hf1, Hf2 and Pd, a coarser mesh of k-points may change the gradient by up to a quarter, or by 0.04 × 10²¹ V/m² where it is small.", "Where the asymmetry is near 1, Vzz's sign and axis say little."]}, "run_times": {"this_property": ["Our DFT code, r²SCAN single point with electric field gradients, 2 runs (12 atoms): 27 s (504 k-points) and 54 s (1,080 k-points) on 16 vCPUs (Intel Xeon)."]}}